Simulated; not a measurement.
{"formula": "Ag(BF4)3", "space_group": "R3c", "property": "refractive index and optical absorption", "method": {"name": "r²SCAN by independent particles, moved to HSE06's gap, without excitons, local fields, phonons or spin–orbit coupling", "program": "dft", "known_error": "We have no test on magnets, and in our tests on 54 other crystals with direct gaps over 1.2 eV, it missed the refractive index measured below the gap by 3% on average."}, "notes": ["The onsets share the error of HSE06's gap. We have no test on such magnets, and in our tests on 44 magnetic insulators of 3d metals HSE06 missed the measured gap by 0.7 eV on average.", "Coordinates of k are in the reciprocal axes of the conventional cell.", "The remaining notes are on the crystal's structure and ground state.", "r²SCAN can choose the wrong magnetic order, or give one to a crystal that really has none."], "caution": "Some of these results are doubtful; see the notes after them.", "values": {"refractive_index_at_long_wavelengths": 1.78, "electronic_permittivity": 3.16, "refractive_index_at_589_nm": 2.3, "refractive_index_at_589_nm_by_polarisation": {"across c": 2.26, "along c": 2.47}, "birefringence_at_long_wavelengths": 0.036, "birefringence_at_589_nm": 0.209, "abbe_number": null, "onset_of_direct_absorption_at_1_per_μm_eV": 1.69, "onset_above_band_gap_eV": 0.01, "onset_of_direct_absorption_at_10_per_μm_eV": 1.9, "direct_absorption_at_589_nm_per_μm": 16, "efficiency_of_an_ideal_solar_cell_0.5_μm_thick_by_direct_absorption_percent": 28.9}, "structure": {"cell": {"a": 7.968, "c": 23.137}, "sites": [["Ag", "6a", 0, 0, 0], ["B", "18b", 0.006, 0.2843, 0.1119], ["F", "18b", 0.0612, 0.2268, 0.4415], ["F", "18b", 0.0677, 0.5181, 0.4451], ["F", "18b", 0.0707, 0.2364, 0.0586], ["F", "18b", 0.0846, 0.2443, 0.1577]], "relaxed_in": "r²SCAN", "starting_structure": "a calculated one from the Alexandria database"}, "ground_state": {"method": "r²SCAN", "program": "dft", "energy_above_hull_meV_per_atom": 55, "magnetic_order": "ferromagnetic"}, "notes_on_the_results": {"notes": ["Every transition is moved up by 1.06 eV, which makes the least direct gap 1.69 eV, as in HSE06. That is also its band gap, to within 0.02 eV.", "The transition across r²SCAN's least direct gap, at the zone-boundary point k = (0, 0.5, 1), is forbidden or nearly so: its Kane energy 2|p|²/m is under 0.01 eV. No transition at that point up to 3.0 eV higher has a mean Kane energy of 1 eV.", "Up to 9 eV, the mean ε₂, smoothed by 0.1 eV, has 6 peaks, of which the lowest in energy and the most prominent are 5.2 at 2.2 eV, 2.2 at 2.9 eV, 1.9 at 3.8 eV and 0.64 at 5.0 eV.", "Light of 589 nm lies above the direct gap, so the index there is the real part of a complex one, which we haven't tested and which can change fast with the wavelength. The mean index doesn't rise from 656 nm to 486, where it is 2.36 and 0.98, so it has no Abbe number.", "Sunlight (AM1.5G) offers 23.1 mA/cm² above the band gap of 1.68 eV, of which a film 500 nm thick on a mirror, with no reflection at its front, absorbs 22.7. With only the radiative loss of a perfect absorber with that gap, a film's efficiency would be 28.9%. That is as uncertain as the absorption near the edge.", "The shift exceeds the gap that it corrects, so the strength of the absorption near the edge is uncertain. Where that absorption is strong, the index is uncertain too, even at long wavelengths. In a magnet one shift for all transitions is crude, and those within an ion's own shell, which colour many such crystals, are missing. Local fields, which are strong in a molecule or a molecular ion, would lower the index most along its bonds, and can halve the birefringence.", "The remaining notes are on the crystal's structure and ground state.", "Without a U, the gap in r²SCAN of a compound with moments on an open d shell can be several times too narrow."]}, "run_times": {"this_property": ["HSE06 single point with band energies (32 atoms, 25 k-points, bands at 3 k-points, spin-polarised): 1.8 min on 16 vCPUs (AMD EPYC).", "r²SCAN single point with independent-particle optics (32 atoms, 128 k-points, 207 bands, k·p interpolation between the k-points, spin-polarised): 88 s on 16 vCPUs (AMD EPYC).", "r²SCAN single point with independent-particle optics (32 atoms, 128 k-points, 1 k-point for the optics, 41 empty bands, spin-polarised): 66 s on 16 vCPUs (AMD EPYC).", "Together these used 70 vCPU-minutes."]}}